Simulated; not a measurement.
{"formula": "Na3Tm2InSe6", "space_group": "C2/m", "property": "point defect", "of": {"defect": "Mg on Tm's site"}, "method": {"name": "HSE06 supercell at one k-point, with the atoms held where r²SCAN+rVV10 left them after a search in PBEsol, and corrected for its size", "program": "VASP 6.6.1, with our DFT code for the band gap and the permittivities, and pydefect 0.10.1 for the correction", "known_error": "Only two deep acceptors' levels were checked, which were 0.06 and 0.13 eV deeper than measured; it binds localised holes less deeply than our study in r²SCAN, by up to 2 eV in the widest gaps."}, "notes": ["Charges from +1 to −1 were calculated, in a supercell of 48 atoms whose images lie 10.8 Å apart. There, at one mean-value k-point, away from Γ, VASP relaxed nine defect structures with PBEsol, and then, with r²SCAN+rVV10, the best at each charge that the defect held. A relaxation stops, often at its first step in the second functional, once it is predicted to gain under 4 meV more in the first or 8 meV in the second, and that gain is counted. One that runs out of steps may have up to 50 meV left. The size correction (after Kumagai and Oba) uses a static permittivity of 9.2 to 16.6 by axis.", "This Mg has no valence electron left to give once the defect's charge is −1, so at +1 the further holes are on the host's atoms. Only the nearest neighbours are listed, so longer bonds may be left out.", "The remaining notes are on the crystal's structure and ground state.", "Tm is calculated as trivalent, with its 4f electrons held in the core, so their moment and levels are left out. Its PAW file is pslibrary's, regenerated with an added f projector that was set by agreement with VASP.", "Tm's empty 4f level may really lie below the conduction band, and narrow the gap.", "The gap in r²SCAN+rVV10 is typically 20 to 30% too narrow, by our tests."], "caution": "Some of these results are doubtful; see the notes after them.", "values": {"host_band_gap_eV": 2.21, "stable_charges": null, "transition_levels": [{"charges": "+1/-1", "above_valence_band_eV": null, "below_conduction_band_eV": null}]}, "structure": {"cell": {"a": 6.973, "b": 12.076, "c": 7.272, "beta": 108.61}, "sites": [["Na", "2a", 0, 0, 0], ["Na", "4g", 0, 0.3342, 0], ["Tm", "4h", 0, 0.1667, 0.5], ["In", "2d", 0, 0.5, 0.5], ["Se", "4i", 0.247, 0, 0.7281], ["Se", "8j", 0.2409, 0.3353, 0.7289]], "relaxed_in": "r²SCAN+rVV10", "starting_structure": "a calculated one from the Alexandria database"}, "ground_state": {"method": "r²SCAN+rVV10", "program": "our DFT code", "energy_above_hull_meV_per_atom": 19, "magnetic_order_without_4f_moments": "none"}, "notes_on_the_results": {"notes": ["VASP then ran HSE06 on three of the defect's structures and on the perfect cell, with the atoms held. Those are the states that were stable in r²SCAN or might become so, and the hybrid hasn't tested any other charge. The valence-band top is the perfect cell's highest level, moved by r²SCAN's step from its k-point to the true top, and the gap of 2.2 eV is HSE06's by our DFT code. The 4f electrons of Tm are held in the core, so any band edge, level or trapping that they would bring is left out.", "As the Fermi level rises through the gap, the defect's charge seems to go from +1 to −1. (+1/−1) isn't settled: at a charge of 0, the study in r²SCAN, with self-interaction taken out, traps its hole, and the hybrid binds it less than that study does, and by under 0.6 eV if at all, on a structure from that study. Whatever that state's energy, the charges +1 and −1 cross 0.31 eV above the valence-band top and 1.89 eV below the conduction-band bottom, so the acceptor level is at least that deep. The charge of +1 may not be stable at all, since the state at a charge of 0 may lie lower.", "Counting from the valence-band top, the study from r²SCAN+rVV10's energies, in the same gap, has (0/−1) at 0.36 eV. That study's energy at a charge of 0 isn't plain r²SCAN's, whose self-interaction tends to spread a carrier. The trapped hole's energy is taken from its orbital, as calculated in the same structure without that carrier.", "At a charge of −1, it has 6 Se at 2.79 Å, where Tm had 6 Se at 2.82 Å. At a charge of +1, it has 6 Se at 2.58 to 2.84 Å, where Tm had 6 Se at 2.82 Å, and lies 0.5 Å off the site, and 2 Se atoms have moved 0.7 Å towards the defect's site, and two Se have formed a bond of 2.48 Å.", "With self-interaction taken out, the study in r²SCAN traps a hole 0.36 eV from the valence-band top, at a charge of 0. Methods can differ by half an eV or more on such a carrier, even on one structure.", "These further numbers aren't settled. A state at a charge of 0 isn't counted, since a carrier is bound less than in r²SCAN with its self-interaction taken out. If it is counted, then by HSE06's own states, at +1, 0 and −1, the metastable (0/−1) lies 0.15 eV above the valence-band top. The energy of so spread a hole depends on the cell. At its one k-point, the perfect crystal's highest filled level lies 0.19 eV below the valence-band top, and the hole gains up to 0.11 eV by exchange with itself.", "No starting structure put a second hole into the first one's distortion, so a state with two may lie lower than any here, which would deepen its level or add one."]}, "run_times": {"this_property": ["Our DFT code, r²SCAN single point, 2 runs (12 atoms): 21 s (32 k-points) and 47 s (135 k-points) on 4 vCPUs (Intel Xeon).", "Our DFT code, r²SCAN single point with band energies (12 atoms, 32 k-points, bands at 84 k-points): 12 s on 16 vCPUs (AMD EPYC).", "Our DFT code, r²SCAN single point with band energies, 3 runs (12 atoms): from 13 s (32 k-points, bands at 11 k-points) to 25 s (84 k-points, bands at 4 k-points) on 4 vCPUs (Intel Xeon), summing to 57 s.", "Our DFT code, HSE06 single point with band energies (12 atoms, 36 k-points, bands at 2 k-points): 97 s on 16 vCPUs (AMD EPYC).", "Our DFT code, r²SCAN DFPT Γ-point phonons, permittivity and Born charges with their ground state (12 atoms, 60 k-points, 320-point k-mesh for the field's response in a reduced basis): 15 min on 16 vCPUs (Intel Xeon).", "pydefect, finite-size charge corrections, 17 runs: 1 to 2 s each on 4 vCPUs (AMD EPYC), summing to 31 s.", "Its runs, timed or not, include those on the perfect crystal, and the semilocal search for the defect's structures."]}}